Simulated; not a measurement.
{"material": "amorphous Hf₆₈Zr₁₉Ti₇Sr₆ oxide", "family": "amorphous high-κ oxides", "design": {"base": "Hf", "second": "Zr", "second_percent": 19, "third": "Sr", "third_percent": 6, "fourth": "Ti", "fourth_percent": 7, "nitrogen": 0}, "nominal_atomic_percent": {"Hf": 23.13, "O": 65.99, "Sr": 2.04, "Ti": 2.38, "Zr": 6.46}, "method": "The learned potential PET-MAD-S 1.6 cooled 6 melts of about 100 atoms (starting temperature 3800 to 4500 K) at 84 to 290 K/ps, with its pressure corrected to DFT's, to 45% of their starting temperature, and then to 300 K in a few ps. r²SCAN+rVV10 then relaxed each glass's atoms and volume at 0 K. Springs kept the hot anions from pairing. So fast a quench leaves more disorder than a real glass has, and the composition may really crystallise or unmix. VASP then calculated the cells in r²SCAN+rVV10 at one k-point, without spin. A cell counts as relaxed if no force is over 0.15 eV/Å. A learned potential proposes how the ions follow a strain or a field, and directions in which it slides are pinned. That can leave one cell's modulus a fifth too high. The moduli are Voigt's averages, an upper bound. Neighbours are counted within 1.32 times the cation's usual distance to its three nearest anions, and their means are over the cations. The mean bond length averages each kind of bond's median. The formation energy is from the elements' crystals and molecules, whose runs had their own cutoff and k-meshes, with no correction. The electrons' responses are plain r²SCAN's. The spectrum is of independent electrons on a finer mesh, with the empty bands raised by HSE06's shift. Tauc's line is fitted where α is 30,000 to 200,000 per cm, and no gap is given where it ends well below the cells' lowest transitions. The index is at 633 nm, from ε∞ in a finite field, with that spectrum's dispersion.", "check_against_measurements": {"summary": "Against measurements on dense films and bulk glasses of oxides and oxynitrides, this method's mean error, and its root-mean-square error in a change, were: density 1% low and 5% (45 cases); Young's modulus 18% low and 21% (29 cases); index 1% high and 3% (34 cases); dielectric constant κ 3% low and 37% (76 cases); Tauc gap 13% low and 23% (31 cases, and 1 with no value). Over amorphous materials of all sorts, they were 1% high and 2% for 50 bond lengths, and 1% high and 13% for 53 coordination numbers. No formation energy or thermal conductivity was compared.", "properties": {"density": {"bar": "met", "least_change_taken_as_resolved": "12%"}, "Young's modulus": {"bar": "missed, with an error in a change of 21% (23% among films), against a bar of 11% and 64% for predicting no change", "least_change_taken_as_resolved": "26%"}, "refractive index": {"bar": "missed, with an error in a change of 4.1% among films, against a bar of 3.5% and 19% for predicting no change", "least_change_taken_as_resolved": "7%"}, "dielectric constant κ": {"bar": "missed, with an error in a change of 37% (45% among films), against a bar of 15% and 90% for predicting no change", "least_change_taken_as_resolved": "57%"}, "Tauc gap": {"bar": "missed, with an error in a change of 23%, against a bar of 9% and 39% for predicting no change", "least_change_taken_as_resolved": "26%"}, "mean bond length": {"bar": "missed, with an error in a change of 2.7% among films, against a bar of 2% and 22% for predicting no change", "least_change_taken_as_resolved": "4%"}, "mean coordination number": {"bar": "missed, with an error in a change of 13% (15% among films), against a bar of 10% and 69% for predicting no change", "least_change_taken_as_resolved": "17%"}}}, "density_g_per_cm3": {"mean": 8.153, "standard_error": 0.073, "cells": 6}, "youngs_modulus_gpa": {"mean": 137.619, "standard_error": 5.575, "cells": 6}, "refractive_index": {"mean": 2.126, "standard_error": 0.01, "cells": 4}, "static_dielectric_constant": {"mean": 22.174, "standard_error": 0.477, "cells": 4}, "tauc_gap_ev": {"mean": 4.686, "standard_error": 0.109, "cells": 4}, "mean_coordination": {"mean": 6.473, "standard_error": 0.072, "cells": 6}, "mean_bond_length_angstrom": {"mean": 2.141, "standard_error": 0.005, "cells": 6}, "formation_energy_ev_per_atom": {"mean": -3.676, "standard_error": 0.005, "cells": 6}, "reuss_lower_bound_on_youngs_modulus_gpa": 120.096, "neighbours": {"Hf": {"O": {"number": 6.464, "median_distance_angstrom": 2.105}}, "O": {"Hf": {"number": 2.264, "median_distance_angstrom": 2.105}, "Sr": {"number": 0.244, "median_distance_angstrom": 2.648}, "Ti": {"number": 0.183, "median_distance_angstrom": 1.933}, "Zr": {"number": 0.645, "median_distance_angstrom": 2.133}}, "Sr": {"O": {"number": 8.0, "median_distance_angstrom": 2.648}}, "Ti": {"O": {"number": 5.143, "median_distance_angstrom": 1.933}}, "Zr": {"O": {"number": 6.513, "median_distance_angstrom": 2.133}}}, "spectrum": {"note": "Near and below the gap it includes the defect states that so fast a quench leaves.", "photon_energy_ev": [3.7, 4.2, 4.7, 5.2, 5.7, 6.2, 6.7, 7.2, 7.7], "epsilon_2": [0.0, 0.002, 0.049, 0.249, 0.652, 1.332, 2.456, 3.789, 4.886]}, "notes_on_the_results": {"remarks": ["2 of the 6 melts showed Bragg peaks at first, and ended amorphous only when cooled again, faster.", "HSE06's highest filled and lowest empty levels at Γ, which may be a defect's, lie 4.71, 4.89, 4.52, 4.35 eV apart in the cells. It puts the six levels on each side of the gap 1.24 eV further apart, on average, than r²SCAN does.", "Tauc's line is fitted to the cells' mean r²SCAN spectrum of independent electrons, raised by that much, where α is 30,000 to 200,000 cm⁻¹. α first reaches 10,000 cm⁻¹ at 4.95 eV and 100,000 cm⁻¹ at 5.95 eV.", "The cells' own indices are 2.115, 2.105, 2.131, 2.152, and those cells' mean density is 8.192 g/cm³."]}, "run_times": ["melt and quench on the learned potential PET-MAD-S 1.6 (with VASP's single points, to correct its pressure), 6 runs (97 to 100 atoms): 6,597 to 13,693 s each on 4 vCPUs (AMD EPYC).", "r²SCAN+rVV10 relaxation in VASP, 6 runs (97 to 100 atoms): 328 to 9,647 s each on 16 vCPUs (AMD EPYC, Intel Xeon).", "r²SCAN response to a field in VASP, 4 runs (97 to 100 atoms): 1,720 to 2,522 s each on 16 vCPUs (AMD EPYC).", "r²SCAN+rVV10 force constants in VASP, 4 runs (97 to 100 atoms): 909 to 2,985 s each on 16 vCPUs (AMD EPYC).", "r²SCAN+rVV10 elastic constants in VASP, 6 runs (97 to 100 atoms): 1,239 to 1,744 s each on 16 vCPUs (AMD EPYC, Intel Xeon).", "HSE06 levels in VASP, 4 runs (97 to 100 atoms): 258 to 349 s each on 16 vCPUs (AMD EPYC, Intel Xeon).", "r²SCAN optical spectrum in VASP, 4 runs (97 to 100 atoms): 726 to 1,296 s each on 16 vCPUs (AMD EPYC)."]}